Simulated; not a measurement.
{"formula": "Y2Pd3Au4", "space_group": "C2/m", "property": "optical response and colour of a metal", "method": {"name": "r²SCAN", "program": "dft", "known_error": "In our tests on 21 metals, its reflectance near 633 nm missed the measured one by 4 percentage points in the median, but by 19 to 28 in copper, TiN and AuAl₂, and in an earlier test by 38 in VN."}, "notes": ["The spectrum is that of independent particles, without local fields or spin–orbit coupling. The free electrons' damping isn't calculated, but taken as 0.1 eV. The transitions between bands are smeared by 0.1 eV, and their lifetimes, which would smooth peaks and dips, are left out.", "A reflectance is a flat surface's at normal incidence, and the colour is that of its mirror reflection in daylight. They and ε are means over polarisations. The film is free-standing and has that mean ε, and the sunlight is AM1.5G. The sphere is far smaller than the wavelength, and a value for a range is a mean over photon energy.", "r²SCAN puts the filled d bands of Au too high, so any transitions from them begin too low, in a true metal by some tenths of an eV.", "The lowest plasmon is taken as the first energy at which ε₁ rises through zero with an ε₂ under 2, or under 5 if that zero is sharp. The strongest peak of energy loss can lie far higher. Over 8 eV ε₁ often grazes zero, so the plasmon can be many eV wide, and another zero could have counted. Its energy hasn't been tested against measurement."], "values": {"unscreened_plasma_energy_of_free_electrons_eV": 4.44, "least_unscreened_plasma_energy_over_polarisations_eV": 3.89, "polarisation_of_plasmon_and_onset": "in the direction in which the crystal conducts best", "lowest_plasmon_eV": 10.67, "interband_onset_eV": null, "reflectance_percent": {"450 nm": 46, "550 nm": 47, "633 nm": 47, "650 nm": 47}, "permittivity_at_633_nm": {"ε1": 1.0, "ε2": 14}, "interband_ε2": {"0.5 eV": 52, "0.75 eV": 36, "1 eV": 30, "1.25 eV": 24, "1.5 eV": 16, "2 eV": 14, "3 eV": 13, "5 eV": 7.7}, "colour_CIELAB": {"L*": 74, "a*": -1, "b*": 1, "C*": 1}, "sunlight_absorbed_by_an_opaque_piece_percent": 44, "daylight_through_a_10_nm_film_percent": 30, "width_of_hyperbolic_range_eV": 0.0, "absorption_of_a_small_sphere_in_water_um2_per_um3": {"400 to 700 nm": 17, "700 to 1350 nm": 7.0}, "mean_interband_ε2_from_800_to_2500_nm": 30}, "structure": {"cell": {"a": 9.602, "b": 4.225, "c": 8.776, "beta": 111.71}, "sites": [["Y", "4i", 0.3259, 0, 0.7673], ["Pd", "2a", 0, 0, 0], ["Pd", "4i", 0.341, 0, 0.4456], ["Au", "4i", 0.0102, 0, 0.3394], ["Au", "4i", 0.3358, 0, 0.1121]], "relaxed_in": "r²SCAN", "starting_structure": "a calculated one from the Alexandria database"}, "ground_state": {"method": "r²SCAN", "program": "dft", "energy_above_hull_meV_per_atom": 42, "magnetic_order": "none"}, "notes_on_the_results": {"notes": ["The free electrons' plasma energy is 4.44 eV (4.7 along b, 4.7 at 48° from c and 3.9 at 26° from a). The plasmon is given for light polarised in the direction in which the crystal conducts best. That polarisation's ε₁ first rises through zero at 1.89 eV, but with an ε₂ of 14 that is too damped to count as a plasmon. The lowest zero that is sharp, or has little loss, is the plasmon at 10.67 eV.", "For light polarised in the direction in which the crystal conducts best, the ε₂ of the transitions between bands is already over 1 at 0.3 eV, the lowest energy that is looked at, so no onset is given. A clear window, in which it stays under 1 just above the plasmon, is looked for only where the plasmon lies under 5 eV.", "At 633 nm, depending on the polarisation, the reflectance runs from 45 to 48%, a contrast of 3 points.", "The absorption of a small sphere of it in water has no strong, clear peak between 0.5 and 5 eV, but rises to 63 μm² per μm³ by 5 eV. The sphere's plasmon needs ε₁ near −3.5 and a small ε₂.", "From 2.16 eV to 3.98 eV, ε₁ is negative for one polarisation and positive for another, and that is the widest of several such stretches. But to count as hyperbolic it has to be larger in size than ε₂ in both, and no such range is 0.05 eV wide. Within that stretch it comes nearest at 3.00 eV, where ε is −2.2 + 12i along b and 3.5 + 13i at 11° from a."]}, "run_times": {"this_property": ["r²SCAN single point with independent-particle optics (9 atoms, 400 k-points, 200-point k-mesh for the optics, 152 bands, k·p interpolation between the k-points): 2.6 min on 4 vCPUs (AMD EPYC)."]}}